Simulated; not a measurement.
{"material": "amorphous Sn₅₃In₄₇ oxide", "family": "amorphous oxide semiconductors", "design": {"base": "In", "second": "Sn", "second_percent": 53, "third": null, "third_percent": 0, "fourth": null, "fourth_percent": 0}, "nominal_atomic_percent": {"In": 17.0, "O": 63.83, "Sn": 19.17}, "method": "One cell of this glass, which learned potentials quenched from the melt and DFT then relaxed. One cell's values scatter about the glass's. Springs kept the hot anions from pairing. So fast a quench leaves more disorder than a real glass has, and the composition may really crystallise or unmix. VASP then calculated the cells in r²SCAN+rVV10 at one k-point, without spin. A cell counts as relaxed if no force is over 0.15 eV/Å. A learned potential proposes how the ions follow a strain or a field, and directions in which it slides are pinned. That can leave one cell's modulus a fifth too high. The moduli are Voigt's averages, an upper bound. Neighbours are counted within 1.32 times the cation's usual distance to its three nearest anions, and their means are over the cations. The mean bond length averages each kind of bond's median. The formation energy is from the elements' crystals and molecules, whose runs had their own cutoff and k-meshes, with no correction. The electrons' responses are plain r²SCAN's. ε∞ is from our DFT code, by perturbation theory on a 3×3×3 mesh, with the cells as VASP had relaxed them. The ions' part of κ is VASP's, with Born charges from a finite field at one k-point. The spectrum is VASP's, of independent electrons on a 3×3×3 mesh, with the empty bands raised by HSE06's shift. Tauc's line is fitted where α is 30,000 to 200,000 per cm, and no gap is given where it ends well below the cells' lowest transitions. The index is at 633 nm, from our DFT code's ε∞, with that spectrum's dispersion.", "check_against_measurements": {"summary": "Against measurements on dense films and bulk glasses of oxides and oxynitrides, this method's mean error, and its root-mean-square error in a change, were: density 1% low and 5% (45 cases); Young's modulus 18% low and 21% (29 cases); index 1% high and 3% (34 cases); dielectric constant κ 3% low and 37% (76 cases); Tauc gap 13% low and 23% (31 cases, and 1 with no value). Over amorphous materials of all sorts, they were 1% high and 2% for 50 bond lengths, and 1% high and 13% for 53 coordination numbers. No formation energy or thermal conductivity was compared. Those cases had ε∞ from VASP's finite field at one k-point, so the index and κ with our DFT code's ε∞ haven't been compared with measurements.", "properties": {"density": {"bar": "met", "least_change_taken_as_resolved": "12%"}, "Young's modulus": {"bar": "missed, with an error in a change of 21% (23% among films), against a bar of 11% and 64% for predicting no change", "least_change_taken_as_resolved": "26%"}, "refractive index": {"bar": "missed, with an error in a change of 4.1% among films, against a bar of 3.5% and 19% for predicting no change", "least_change_taken_as_resolved": "7%"}, "dielectric constant κ": {"bar": "missed, with an error in a change of 37% (45% among films), against a bar of 15% and 90% for predicting no change", "least_change_taken_as_resolved": "57%"}, "mean bond length": {"bar": "missed, with an error in a change of 2.7% among films, against a bar of 2% and 22% for predicting no change", "least_change_taken_as_resolved": "4%"}, "mean coordination number": {"bar": "missed, with an error in a change of 13% (15% among films), against a bar of 10% and 69% for predicting no change", "least_change_taken_as_resolved": "17%"}}}, "atoms_in_the_cell": {"In": 16, "O": 62, "Sn": 19}, "density_g_per_cm3": 6.958, "youngs_modulus_gpa": 135.378, "mean_coordination": 5.971, "mean_bond_length_angstrom": 2.123, "formation_energy_ev_per_atom": -1.788, "static_dielectric_constant": 16.102, "refractive_index": 2.222, "bulk_modulus_gpa": 131.743, "shear_modulus_gpa": 50.942, "electronic_dielectric_constant": 4.576, "hse06_gap_between_levels_at_gamma_ev": 1.908, "failures": [], "structure_from_the_learned_potential": {"cubic_cell_side_angstrom": 10.691, "positions_angstrom": {"In": [[1.037, 10.321, 7.192], [10.078, 8.06, 1.006], [9.963, 4.646, 6.253], [9.358, 1.164, 0.973], [2.613, 6.759, 6.129], [4.034, 5.135, 8.585], [3.319, 10.468, 4.899], [6.914, 8.876, 10.174], [5.498, 8.177, 6.713], [8.658, 6.404, 3.642], [4.27, 0.541, 8.649], [7.473, 6.023, 9.013], [1.278, 5.112, 3.161], [6.431, 2.721, 9.838], [6.254, 0.731, 6.073], [3.422, 2.862, 0.548]], "O": [[2.529, 10.009, 8.61], [9.498, 8.594, 2.975], [2.308, 3.668, 4.254], [3.236, 4.734, 6.737], [2.832, 2.005, 7.942], [7.737, 4.351, 10.259], [0.498, 1.52, 2.36], [4.932, 4.139, 10.33], [6.37, 5.293, 2.477], [6.177, 6.882, 10.394], [8.12, 0.35, 7.109], [4.988, 9.417, 9.552], [4.1, 9.694, 3.116], [10.09, 2.787, 10.055], [1.887, 8.971, 5.81], [4.048, 1.87, 5.166], [6.168, 0.286, 3.803], [1.297, 7.089, 1.576], [8.408, 3.479, 7.325], [2.331, 4.158, 9.671], [3.53, 6.448, 10.467], [7.016, 7.692, 3.252], [9.56, 2.664, 4.775], [3.385, 1.452, 2.275], [6.71, 2.547, 5.297], [9.4, 7.656, 5.415], [3.626, 4.373, 1.987], [1.996, 1.524, 10.552], [6.533, 6.458, 5.82], [8.738, 3.02, 1.837], [3.87, 7.259, 7.906], [8.9, 6.109, 7.563], [0.818, 4.367, 1.289], [4.252, 7.608, 5.075], [10.384, 5.408, 4.364], [7.967, 1.184, 9.997], [0.792, 6.28, 6.959], [8.867, 7.84, 10.011], [4.632, 10.185, 6.591], [1.555, 1.072, 5.471], [10.573, 10.149, 0.634], [7.159, 8.351, 8.016], [1.347, 7.555, 9.592], [0.009, 1.043, 8.278], [10.119, 10.182, 5.323], [10.469, 5.544, 9.822], [9.289, 6.118, 1.658], [7.093, 9.366, 5.42], [4.33, 6.963, 2.362], [1.448, 9.671, 3.155], [5.015, 4.611, 4.743], [5.925, 2.512, 2.547], [4.969, 1.37, 0.082], [1.814, 7.064, 4.041], [8.701, 0.682, 3.105], [0.723, 3.391, 7.124], [10.209, 8.98, 7.823], [5.835, 1.776, 8.04], [7.904, 4.643, 4.559], [2.838, 9.328, 0.757], [6.024, 4.792, 7.99], [6.827, 9.957, 1.373]], "Sn": [[1.588, 5.786, 0.02], [5.55, 6.473, 3.984], [6.624, 4.398, 6.135], [10.565, 1.113, 4.212], [5.16, 5.683, 0.986], [1.146, 2.585, 8.993], [10.415, 7.087, 8.441], [1.652, 0.205, 1.369], [8.588, 9.079, 6.679], [4.24, 3.171, 3.574], [9.475, 4.429, 0.58], [5.241, 0.5, 2.007], [2.482, 2.929, 6.152], [0.297, 8.489, 4.504], [7.596, 9.603, 3.379], [8.856, 1.782, 8.263], [3.232, 8.399, 9.562], [2.821, 8.212, 2.528], [7.814, 2.779, 3.613]]}}, "structure_relaxed_by_dft": {"cubic_cell_side_angstrom": 10.666, "positions_angstrom": {"In": [[1.036, 10.289, 7.182], [10.061, 8.046, 0.991], [9.944, 4.647, 6.214], [9.321, 1.152, 0.971], [2.61, 6.745, 6.113], [4.026, 5.126, 8.567], [3.318, 10.426, 4.891], [6.914, 8.874, 10.144], [5.484, 8.159, 6.702], [8.635, 6.387, 3.609], [4.259, 0.537, 8.63], [7.451, 6.018, 8.993], [1.303, 5.084, 3.146], [6.41, 2.714, 9.823], [6.222, 0.738, 6.052], [3.4, 2.867, 0.55]], "O": [[2.519, 9.98, 8.597], [9.478, 8.578, 2.96], [2.3, 3.634, 4.247], [3.224, 4.723, 6.722], [2.828, 2.0, 7.931], [7.71, 4.34, 10.235], [0.489, 1.523, 2.358], [4.918, 4.13, 10.319], [6.374, 5.269, 2.487], [6.168, 6.881, 10.388], [8.095, 0.35, 7.077], [4.978, 9.396, 9.542], [4.094, 9.672, 3.093], [10.056, 2.765, 10.039], [1.881, 8.936, 5.798], [4.055, 1.853, 5.168], [6.138, 0.287, 3.801], [1.297, 7.077, 1.565], [8.388, 3.477, 7.31], [2.321, 4.149, 9.641], [3.527, 6.436, 10.454], [6.99, 7.682, 3.232], [9.556, 2.672, 4.761], [3.369, 1.455, 2.282], [6.693, 2.549, 5.278], [9.368, 7.627, 5.396], [3.608, 4.377, 1.999], [1.988, 1.517, 10.523], [6.518, 6.447, 5.819], [8.706, 3.015, 1.826], [3.863, 7.24, 7.891], [8.87, 6.089, 7.535], [0.824, 4.343, 1.278], [4.24, 7.608, 5.056], [10.375, 5.407, 4.326], [7.931, 1.152, 9.972], [0.789, 6.269, 6.931], [8.854, 7.827, 9.976], [4.613, 10.159, 6.592], [1.556, 1.061, 5.461], [10.548, 10.127, 0.626], [7.142, 8.337, 8.005], [1.346, 7.53, 9.561], [10.666, 1.041, 8.246], [10.087, 10.151, 5.311], [10.448, 5.513, 9.783], [9.267, 6.106, 1.633], [7.065, 9.336, 5.402], [4.33, 6.945, 2.359], [1.44, 9.652, 3.149], [5.004, 4.604, 4.74], [5.914, 2.505, 2.529], [4.947, 1.361, 0.084], [1.822, 7.043, 4.021], [8.677, 0.683, 3.112], [0.717, 3.385, 7.103], [10.185, 8.953, 7.803], [5.822, 1.783, 8.02], [7.907, 4.641, 4.563], [2.821, 9.305, 0.753], [6.006, 4.777, 7.983], [6.825, 9.947, 1.367]], "Sn": [[1.585, 5.77, 0.016], [5.541, 6.46, 3.985], [6.623, 4.39, 6.134], [10.543, 1.106, 4.209], [5.165, 5.673, 0.993], [1.133, 2.58, 8.97], [10.384, 7.062, 8.416], [1.645, 0.212, 1.37], [8.564, 9.054, 6.659], [4.238, 3.157, 3.574], [9.453, 4.413, 0.572], [5.225, 0.501, 2.0], [2.48, 2.914, 6.142], [0.293, 8.451, 4.492], [7.575, 9.583, 3.372], [8.82, 1.774, 8.24], [3.228, 8.377, 9.545], [2.821, 8.191, 2.516], [7.801, 2.785, 3.605]]}}, "run_times": ["melt and quench on the learned potential PET-MAD-S 1.6, 3 runs (97 atoms): 3,631 to 4,503 s each on 16 vCPUs (AMD EPYC, Intel Xeon).", "r²SCAN response to a field in our DFT code, 4 runs (97 to 102 atoms): 26 to 31 s each on one H100."]}